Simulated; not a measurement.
{"step": "Al(C2H5)2* + RuF5* → Al(C2H5)2F* + RuF4*", "face": "RuAl(100)", "about": "Part of a network of reactions for the thermal atomic layer deposition of RuAl on itself. The slab was cut from the crystal at rev-vdW-DF2's lattice (a = 2.993 Å), and is 8.8 Å thick, with its lowest 57% of atoms held and Al outermost. In rev-vdW-DF2 it had the lowest surface energy of 8 endings of 5 low-index faces that aren't polar, each in its smallest cell, at chemical potentials midway between those of the film's equilibria with its two neighbouring solids. In rev-vdW-DF2's tests of this slab with Cl, CO and an adatom, a finer k-mesh than the energies' moved an energy of adsorption by up to 0.02 eV (0.9%), a wider cell (where the site was the same) by 0.02 eV (0.9%), and more held layers by 0.02 eV (1.2%), where the percentages are of those energies' mean size.", "method": "Plane-wave PAW DFT in our DFT code. rev-vdW-DF2 made the structures and vibrations, from starts that learned potentials proposed, and r²SCAN+rVV10, optB88-vdW and RPBE are single points on those structures. optB88-vdW is close kin to rev-vdW-DF2, so their agreement shows little, and RPBE has no dispersion, so it binds large fragments too weakly. A star marks what is adsorbed. Each fragment is alone in its cell on a clean face, where a film that grows is crowded and rough. Energies are electronic, with no zero-point energy unless they say so. The slab is Al72Ru54, with its lowest 72 atoms held, in a cell of 1.61 nm² by 27.5 Å, with a dipole correction. Its k-mesh is 2×2 shifted for structures and 3×3 for energies, which are extrapolated from a Gaussian smearing of 0.2 eV. Each energy had a search for lower electronic states. rev-vdW-DF2's also tested for a magnet, and the other methods have spin only where it found one. Wavenumbers are with the slab held still, so by the reduced mass the stretch of a bond to one of its atoms is too low, by up to about half where that atom is much the lighter. Reactants and products are each at their lowest found, and apart, from runs that aren't among those timed here. For a metal complex that any cycle doses, a whole silane, H2, O2, O3 and N2O, that is only among the forms in which it lands from the gas. Atoms count as bonded within 1.22 times the sum of their covalent radii plus 0.1 Å, and hollows of different stacking aren't told apart.", "search": "The learned potential PET-MAD began 36 scans and 80 guesses with the bonds half made, and refined the lowest, which it also tried at 24 other places. Another learned potential climbed from 32 copies of the lowest tops. DFT tried 2 of the lowest paths, and a lower one may exist. Moves between sites and conformers are taken to be faster than the step. One calculator jumped between all these structures, which is the likely cause of any warning on its trajectory's energy.", "known_errors": ["Against 15 barriers of small molecules on Ru, Rh, Ir and NiAl, derived from measurements (three are those of functionals that match molecular beams, one of them RPBE), the mean absolute error was 0.41 eV (46% of the mean size) in rev-vdW-DF2, 0.50 (55%) in r²SCAN+rVV10, 0.35 (39%) in optB88-vdW and 0.16 (18%) in RPBE. On average rev-vdW-DF2 put the 7 from the gas 0.56 eV (77%) too low, the 5 splittings on the surface 0.29 eV (31%) too low and the 3 recombinations 0.28 eV (22%) too high. In rev-vdW-DF2, 29 differences between them of over 0.2 eV (0.87 on average) were 58% off, and 86% had the right sign. So rev-vdW-DF2 missed our pass mark (0.2 eV and 25%, with differences under 50% off and 85% right in sign). RPBE met it. Trends between faces are barely tested. No measured case had a halogen, a precursor or a large ligand, or was on Mo or a silicide.", "In all 26 whole reactions that were checked against tabulated enthalpies (of metal halides, carbonyls and RuO₄), all four methods put the way from the gaseous precursor to the film too far uphill, by a mean 1.6 to 1.9 eV a molecule (47% to 57% of the mean size). Their spread doesn't show this error, and how it's shared among the steps is unknown.", "A random 162 steps were searched again on PET-MAD alone, about three times as hard and from another seed. In rev-vdW-DF2 its top was over 0.1 eV lower (about 14% of a typical barrier) in 24, and that much higher in 11. Only 10 of the lower ones were converged saddles that lead to the products, and those were at most 0.5 eV lower.", "As a test of the program alone, VASP made r²SCAN+rVV10 single points on the same structures for 1099 steps of smaller fragments without spin. Its barriers differed from our DFT code's by a mean 0.004 eV (0.6% of their mean size), and by at most 0.03."], "outcome": "The top is a saddle that was converged on DFT's forces, with a negative curvature along its mode. DFT relaxations from its two sides gave the structures before and after it. Those could stop at 0.05 eV/Å, so either may be a shelf and no true minimum.", "top_above_the_reactants_eV": {"rev-vdW-DF2": 0.33, "r²SCAN+rVV10": 0.38, "optB88-vdW": 0.3, "RPBE": 0.38, "range": "0.08 eV, 23% of their mean size (0.08 eV without RPBE)"}, "reaction_energy_eV": {"rev-vdW-DF2": -2.62, "r²SCAN+rVV10": -2.8, "optB88-vdW": -2.67, "RPBE": -2.44, "range": "0.36 eV, 14% of their mean size (0.18 eV without RPBE)", "signs": "agree"}, "rates": {"about": "By transition-state theory, at kT/h over the highest in free energy of the top and the two sides, with no tunnelling, diffusion or count of equivalent paths. Where two fragments meet, a constant is per site, and is to be multiplied by both coverages. The adsorbate's atoms vibrate harmonically on a rigid slab, with imaginary modes and those under 50 cm⁻¹ raised to that, which understates the entropy of what is loosely bound.", "°C": [200, 300, 400], "forward": {"rev-vdW-DF2_zero_point_change_to_the_top_eV": -0.04, "rev-vdW-DF2_prefactor_over_the_top_at_300_°C_per_s": "3.0e+13", "log10_rate_constant_per_s": {"rev-vdW-DF2": [10.3, 10.9, 11.3], "r²SCAN+rVV10": [9.8, 10.5, 11.0], "optB88-vdW": [10.7, 11.2, 11.6], "RPBE": [9.8, 10.5, 11.0], "range": [0.9, 0.7, 0.6], "range_without_RPBE": [0.9, 0.7, 0.6]}}, "backward": {"rev-vdW-DF2_zero_point_change_to_the_top_eV": -0.05, "rev-vdW-DF2_prefactor_over_the_top_at_300_°C_per_s": "8.3e+13", "log10_rate_constant_per_s": {"rev-vdW-DF2": [-17.1, -11.6, -7.7], "r²SCAN+rVV10": [-19.5, -13.6, -9.4], "optB88-vdW": [-17.2, -11.7, -7.8], "RPBE": [-15.6, -10.4, -6.7], "range": [3.9, 3.2, 2.7], "range_without_RPBE": [2.4, 2.0, 1.7]}}}, "in_rev-vdW-DF2": {"apart": {"Al(C2H5)2*": "Al to 4 Al and 1 Ru; C to 1 Al", "RuF5*": "Ru to 4 Al and 1 Ru; F to 1 Al (×4)", "Al(C2H5)2F*": "Al to 4 Al and 1 Ru; C to 1 Al; F to 1 Al", "RuF4*": "Ru to 4 Al and 1 Ru; F to 1 Al (×4)"}, "along_the_path": {"before": {"eV_against_the_top_on_the_structures_mesh": -0.55, "parting_Ru16–F18_Å": 2.12, "forming_Al1–F18_Å": 4.71, "bonded": "Al to 4 Al and 1 Ru; C to 1 Al; Ru to 4 Al and 1 Ru; F to 1 Al (×4)"}, "top": {"eV_against_the_top_on_the_structures_mesh": 0.0, "parting_Ru16–F18_Å": 2.75, "forming_Al1–F18_Å": 3.83, "bonded": "Al to 4 Al and 1 Ru; C to 1 Al; Ru to 4 Al and 1 Ru; F to 1 Al (×4)"}, "after": {"eV_against_the_top_on_the_structures_mesh": -2.93, "parting_Ru16–F18_Å": 4.9, "forming_Al1–F18_Å": 1.85, "bonded": "Al to 4 Al and 1 Ru; C to 1 Al; Ru to 4 Al and 1 Ru; F to 1 Al (×5)"}}, "at_the_top": {"bonds_to_the_slab_Å": {"Al1–Ru(s)": [2.51], "Al1–Al(s)": [2.59, 2.78, 2.84, 2.9], "C2–Al(s)": [2.35], "Ru16–Al(s)": [2.57, 2.7, 2.74, 2.89], "Ru16–Ru(s)": [3.12], "F17–Al(s)": [1.77], "F18–Al(s)": [1.8], "F19–Al(s)": [1.78], "F20–Al(s)": [1.8]}, "own_bonds_Å": {"Al1–C2": 2.07, "C2–C5": 1.54, "Al1–C9": 1.99, "C9–C12": 1.54, "Ru16–F17": 2.17, "Ru16–F19": 2.14, "Ru16–F20": 2.12, "Ru16–F21": 1.93}, "bader_charge_e": -3.01, "bader_charges_e": {"Al1": 1.95, "C2": -0.87, "C5": 0.02, "C9": -0.67, "C12": 0.03, "Ru16": 0.55, "F17": -0.83, "F18": -0.9, "F19": -0.82, "F20": -0.82, "F21": -0.61}, "work_function_eV": {"clean": 3.39, "with_it": 4.57}, "d_band_centre_of_the_bonded_atoms_when_clean_eV": -1.23, "moment_of_the_cell_μB": 0.44, "largest_move_of_a_slab_atom_Å": 0.4, "wavenumbers_cm-1": "193i 50 56 61 63 66 77 104 110 115 121 127 131 145 154 160 164 173 193 208 233 261 277 304 335 349 420 445 458 461 473 484 552 585 598 872 886 928 942 963 967 1165 1179 1194 1210 1354 1359 1364 1380 1433 1437 1446 1453 2849 2881 2906 2915 2916 2936 2969 2971 2986 2994", "structure_Å": "Al1 0.00 0.00 1.67; C2 -0.02 -1.88 2.51; H3 0.33 -2.89 2.21; H4 0.83 -1.62 3.19; C5 -1.33 -2.04 3.31; H6 -2.13 -2.45 2.67; H7 -1.70 -1.09 3.71; H8 -1.20 -2.73 4.16; C9 0.20 1.35 3.11; H10 -0.50 1.12 3.93; H11 -0.11 2.36 2.76; C12 1.64 1.42 3.65; H13 2.35 1.73 2.86; H14 1.99 0.44 4.03; H15 1.74 2.14 4.47; Ru16 4.21 -3.90 1.89; F17 4.33 -6.07 1.89; F18 3.63 -1.22 1.72; F19 6.35 -3.93 1.96; F20 2.10 -4.11 1.94; F21 4.17 -3.60 3.79; Ru(s) 0.04 0.14 -0.84; Al(s) -2.25 0.15 0.04; Al(s) 0.03 2.40 0.04; Al(s) 2.33 0.08 0.04; Al(s) 0.04 -2.12 0.18; Ru(s) 4.26 -4.08 -1.22; Al(s) 4.21 -1.98 0.19; Al(s) 6.35 -4.05 0.18; Al(s) 2.17 -4.10 0.14; Al(s) 4.26 -6.19 0.13"}}, "notes": ["Whatever has over nine atoms other than H is in a wider cell than the rest. Each energy is taken against its own cell's clean slab."], "notes_on_the_results": {"doubts": ["The minimum just before the top, with the reactants side by side, lies 0.22 eV below them apart, so the barrier from there is that much higher."]}, "run_times": ["a search for a fragment's poses with the learned potential PET-MAD (141 atoms): 855 s on 16 vCPUs (AMD EPYC).", "a search for a step's saddles with the learned potential PET-MAD (147 atoms): 2,985 s on 16 vCPUs (AMD EPYC).", "rev-vdW-DF2 search for a saddle and its ends in our DFT code, with the learned potential PET-MAD choosing the steps, 2 runs (147 atoms): 1,289 to 2,055 s each on 16 vCPUs (AMD EPYC, Intel Xeon).", "rev-vdW-DF2 relaxation of a slab in our DFT code (126 atoms): 84 s on 16 vCPUs (AMD EPYC).", "rev-vdW-DF2 single point on a slab in our DFT code, with a search for lower electronic states, 3 runs (126 to 147 atoms): 52 to 605 s each on 16 vCPUs (AMD EPYC).", "r²SCAN+rVV10 single point on a slab in our DFT code, with a search for lower electronic states (126 atoms): 325 s on 16 vCPUs (AMD EPYC).", "optB88-vdW single point on a slab in our DFT code, with a search for lower electronic states (126 atoms): 91 s on 16 vCPUs (AMD EPYC).", "RPBE single point on a slab in our DFT code, with a search for lower electronic states (126 atoms): 63 s on 16 vCPUs (AMD EPYC).", "searches for saddles and their ends with a learned potential, and not DFT (147 atoms): 19 s on one shared H100.", "r²SCAN+rVV10 single point on a slab in our DFT code, with a search for lower electronic states (147 atoms): 632 s on 32 vCPUs (AMD EPYC).", "optB88-vdW single point on a slab in our DFT code, with a search for lower electronic states (147 atoms): 264 s on 32 vCPUs (AMD EPYC).", "RPBE single point on a slab in our DFT code, with a search for lower electronic states (147 atoms): 244 s on 32 vCPUs (AMD EPYC).", "rev-vdW-DF2 force constants of an adsorbate by finite differences in our DFT code, 4 runs (147 atoms): 672 to 1,383 s each on 16 vCPUs (AMD EPYC, Intel Xeon)."]}